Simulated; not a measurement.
{"formula": "PbU2Se5", "space_group": "P2_1/c", "property": "magnetic ordering temperature, exchange couplings and magnons", "method": {"name": "r²SCAN+rVV10 fit to collinear orders' energies, with a classical Monte Carlo", "program": "The DFT code and UppASD 6.0.2", "known_error": "Our tests had too few crystals with such spins to give its error."}, "notes": ["These values belong to the calculated collinear order, which may well not be the real one, and another order would have others.", "The couplings are from the energies of collinear orders, with the relaxed crystal held. 23 runs were made, in cells of up to 64 atoms. The k-meshes have 12 to 24 points.", "The Curie–Weiss temperature is much rougher than an ordering temperature, and can have the wrong sign where couplings compete.", "With the same couplings, quantum spins S would have mean-field and Curie–Weiss temperatures (S + 1)/S times as large as these classical ones.", "An element's sites are numbered as they come in the structure.", "The remaining notes are on the crystal's structure and ground state.", "A partly filled 5f shell has several states in r²SCAN, and a calculation can end in one that is up to 0.1 eV per atom above the lowest, with another gap and another ranking of the magnetic orders.", "The ground state's moments on uranium are the spins alone, without the orbital moments that spin–orbit coupling brings. The real moments on uranium, and their order, may be quite different, or they may vanish.", "r²SCAN puts the filled 5f levels of uranium too high and the empty ones too low, so the real gap may be much wider than r²SCAN's.", "r²SCAN+rVV10 can choose the wrong magnetic order, or give one to a crystal that really has none."], "caution": "The crystal's structure or ground state is in some doubt; see the notes after the results.", "values": {"neel_temperature_K": null}, "structure": {"cell": {"a": 8.639, "b": 7.872, "c": 12.202, "beta": 90.48}, "sites": [["Pb", "4e", 0.0237, -0.0011, 0.316], ["U", "4e", 0.2552, 0.0833, 0.0089], ["U", "4e", 0.4993, 0.0181, 0.3205], ["Se", "4e", 0.0399, 0.6594, 0.4128], ["Se", "4e", 0.2698, 0.1987, 0.7799], ["Se", "4e", 0.2751, 0.6637, 0.6838], ["Se", "4e", 0.2808, 0.0392, 0.5001], ["Se", "4e", 0.4502, 0.6617, 0.402]], "relaxed_in": "r²SCAN+rVV10", "starting_structure": "a measured one from the Crystallography Open Database"}, "ground_state": {"method": "r²SCAN+rVV10", "program": "dft", "energy_above_hull_meV_per_atom": 0, "magnetic_order": "antiferromagnetic"}, "notes_on_the_results": {"notes": ["Because of the f moments of U, none of the figures below is given as a value.", "They are fitted to E = −Σ J e·e over pairs of unit vectors, so a positive J favours parallel spins. There are 16 couplings, out to 7.7 Å, which take in those of longer bonds. Of the couplings, 5 are too small to tell from none, and taken as none. The fit has no separate term for one bond within that reach, at 7.67 Å, so its coupling is either missing or taken in by others. The fit misses the energies by 0.48 meV per spin, where those energies span 18 meV per spin. So large a misfit could hide weak couplings that matter, so the results are rough. The spins are U1 2.0 and U2 2.0 μB, by the orders' net moments. Spin–orbit coupling is left out, and the functional describes the f moments of U badly, so what follows may be far from the truth. One of the orders lies 2.9 meV per spin below the calculated order.", "The chief couplings in meV, each with the first atom's number of such neighbours and how their spins lie: U2–U2 +1.89 (2 at 4.30 Å, parallel), +4.12 (1 at 4.39 Å, parallel); U1–U2 +1.65 (1 at 4.36 Å, parallel), +6.80 (1 at 4.43 Å, parallel), +2.68 (1 at 4.52 Å, parallel), +2.06 (1 at 4.63 Å, parallel), +1.18 (1 at 5.34 Å, parallel), +0.91 (1 at 5.68 Å, parallel), +0.60 (1 at 7.60 Å, opposed); U1–U1 +4.22 (1 at 4.44 Å, parallel), +2.79 (1 at 4.60 Å, opposed).", "All of one atom's couplings add up to: U1 +16.1, U2 +22.6 meV. In such a sum each counts as positive where it favours this order. In the model, parallel spins lie 2.0 meV per spin below this order, with the structure held.", "Cooled in UppASD, the model ends in another collinear order, 2.0 meV per spin below this order. That gain is 17.1% of the cooled state's energy. In that state the U1–U1 pairs at 4.60 Å that are opposed in this order have a mean cosine of +1.00, and the U1–U2 pairs at 7.60 Å that are opposed in this order have a mean cosine of +1.00.", "In a classical Monte Carlo (UppASD) the cooled state orders at 60 K, against 90 K in mean field. That state isn't the collinear order that was calculated. The Curie–Weiss temperature is +90 K for these classical spins.", "The remaining notes are on the crystal's structure and ground state.", "Against the structure on which the magnetic orders were first compared, the lowest one's relaxation shifts atoms by up to 0.08 Å.", "The ground state's band edges weren't searched for again with spin–orbit coupling, so its gap with that may be too wide."]}, "run_times": {"this_property": ["r²SCAN+rVV10 single point, 23 runs (spin-polarised): from 59 s to 2.5 min (both of those: 32 atoms, 24 k-points) on 16 vCPUs (AMD EPYC), summing to 36 min.", "UppASD, classical Heisenberg Monte Carlo temperature scan with the model's ground state (16 spins and 76 couplings per cell, supercells of some thousands of spins): 25 s on 16 vCPUs (Intel Xeon).", "Together these used 9.6 vCPU-hours."]}}